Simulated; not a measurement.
{"title": "A matched pair for the selective deposition of Mo: MoOCl₄, with butanal as the inhibitor, on TiN(100) and on SiO₂", "precursor": "MoOCl₄ [tetrachlorooxomolybdenum]", "inhibitor": "butanal", "co-reactant": "H₂ [hydrogen]", "series": ["Selective deposition: each precursor, after butanal, on two surfaces. The first is bare TiN(100), and the second is amorphous SiO₂ with 4.1 OH per nm²", "Selective deposition: MoOCl₄ [tetrachlorooxomolybdenum], after each inhibitor, on two surfaces. The first is bare TiN(100), and the second is amorphous SiO₂ with 4.1 OH per nm²"], "method": "Plane-wave PAW DFT, on periodic slabs. Learned potentials quenched any glass and proposed the poses and paths, and r²SCAN+rVV10 refined the lowest, so it gives the structures, bond lengths and charges. The other functionals' energies are single points on those structures, with hybrids only where the slab has a gap. A lower pose or path may exist, and only a few sorts of first reaction were searched. On a layer those were up to three sorts at what is left of the surface, and one attack on the inhibitor.", "known_errors": "Such calculations failed our test of whether they predict a measured selectivity. A kinetic rule, which we fixed beforehand, turned their energies into a call of growth on one surface, on the other, or with no selectivity. It was right for 22 of 50 published cases (44%), where always saying “no selectivity” is right for 25. Of the 25 selective cases it got 6 and had 3 backwards, and it called 9 of the other 25 selective. Where all the functionals agreed it was right for 19 of 38. On 24 further cases it got 11, as does that same guess. This tests the slabs, the energies and that rule together, and says nothing of any one energy's accuracy. The simpler comparisons of rates that are given here weren't tested themselves, and neither they nor the methods' agreement should be read as a forecast of whether or where a film grows. Each surface is one small, ideal patch, which is taken to stay as it is. A rate is that of the most reactive site that was found, however scarce, so a face with few such sites can seem as reactive as one with many. Steps, grain boundaries, dirt, later reactions, the precursor's decomposition in the gas and the growth of nuclei are left out, so a ratio of first steps' rates isn't a film's selectivity. This method's transition states missed our check against measurements: r²SCAN+rVV10 put 18 of 19, mostly of small molecules on silicon and metals, lower against the gas than experiments do, and was off by 0.38 eV on average (76% of their mean size, or 3.7 decades in a rate at 250 °C), and rev-vdW-DF2 by 0.30 eV (59%). A second check judged r²SCAN+rVV10's mean errors by pass marks that we fixed beforehand. Its measurements are mostly of small molecules, and its desorptions mostly of weakly bound ones, near 200 K. The 55 free-energy barriers to desorption from metals were 22% off, mostly too high, which passes, but is no better than guessing one value for all (rev-vdW-DF2 was 30% off, mostly too low, and misses). Without Au and Ag r²SCAN+rVV10's error is 32%, which would miss. The 31 on bare oxides and graphite were 18% off, which passes (rev-vdW-DF2 was 29% off, and misses). The 20 prefactors of desorption were 1.5 decades off, mostly too high, which only just passes, but is no better than guessing one value for all. The 16 free-energy barriers to a first reaction on metals were 26% off, mostly too low, which misses (rev-vdW-DF2 was 26% off, mostly too low, and misses). The 14 free-energy barriers to a layer's decomposition on metals were 51% off, mostly too high, which misses, and is no better than guessing one value for all (rev-vdW-DF2 was 50% off, and misses). The worst was four times too high, in a perfect layer that left its fragments no free site, and 3 more layers gave no value. The 10 chances that a precursor reacts at a collision were 4.2 decades off, too high in 8, which misses, and is no better than guessing one value for all (rev-vdW-DF2 was 4.0 decades off, too high in 8, and misses). About half of those references are our estimates from the dose that saturates a face, whereas the calculation is for its best site. The 12 chances that H₂ or CH₄ reacts at a collision with a metal were 1.6 decades off, too high in 12, which passes (rev-vdW-DF2 was 1.0 decades off, too high in 10, and passes). The 43 full layers' densities were 27% off, which misses. On metals the outcome was right for 42 of 43 molecules that react on heating, and 18 of 27 that leave whole, which misses. Another 5 of its slowest cases hadn't ended. No rate was checked for a precursor of Mo, Ru or Hf, on a native oxide, or for any precursor on a layer. The SiO₂ slab isn't in its lowest form. The values here count from the slab as it was prepared, unless they say otherwise.", "definitions": "Energies are electronic ones, in eV, with no zero-point term. A binding energy, a top and a reaction energy count from the surface and the molecule apart, and are negative where they lie lower. A reaction's top is its highest saddle, or what stands in for one, and its products may lie higher still. Its barrier is that top above the whole molecule's bound state, as it's given. No barrier was searched between that state and the gas or a path's start, so the desorption barrier is taken as the binding's size. A reaction's values are those of the site where its path was followed, and its product may lie lower at another. A table of the fastest reaction's rates takes each method's own fastest at each temperature. But on a layer each reaction's way in from the gas was followed too, and gives the top where it's the harder step. A layer's loss counts from the intact layer, with any co-reactant apart. It's that of one of the better-held molecules, so a weaker one may go sooner, and the last ones later. A method that has no value for it is given r²SCAN+rVV10's in the fates. Those and the uptakes are a freshly dosed layer's, before any co-reactant. A star marks what is bound to the surface, and ·H a molecule or ligand that has taken up a hydrogen.", "rates": {"about": "Rates are by transition-state theory, from each named method's energies on r²SCAN+rVV10's structures, with a value for each temperature. The spread is the range of the methods' logarithms. rev-vdW-DF2 and optB88-vdW are close kin, so their agreement shows little. Gases are ideal, with their translation, rigid rotation, symmetry number and spin. Calculated vibrations are r²SCAN+rVV10's harmonic ones, of the whole molecule and of the surface's light atoms that it engages. A small imaginary one counts as real, and any under 50 cm⁻¹ is raised to that. Vibrations from the clean face are r²SCAN+rVV10's harmonic ones for the same sort of state without the inhibitor, so they leave out any entropy that crowding takes. Estimated vibrations come from a rule of ours, which turns a gas's rigid motions into soft vibrations and is fitted to calculated ones, so their prefactors are only typical ones. On 919 calculated states, most of them outside that fit, it misses the free energy's thermal part by 12% on average (about 13-fold in a rate at 280 °C), and by far more with bulky ligands, so it's shifted to match a like calculated state where there is one. Every site is taken to cover 0.2 nm², to match the calculated one, to ignore its neighbours and to trap each molecule that strikes it while it's empty. Desorption follows from that by detailed balance. “At once” marks a constant over kT/h, about 10¹³ s⁻¹, where this theory fails and no spread is given. A reaction's rate is how fast an unreacted site is converted for good, if that were its only reaction. A product can fall back until its by-product leaves, or until a further step uses it up, which is assumed to take a second. Only the time that a site spends unreacted is counted, so a rate can exceed that step's. A layer's group that leaves as a molecule counts as lost only once it's in the gas. An H atom that splits off an arriving molecule on a metal is assumed not to return. The rate includes the wait for a molecule, so it can't exceed the collisions, and methods that all reach that limit may still differ on the barrier. Tunnelling, other conformers and a weakly bound molecule's free gliding are left out, so the spread isn't the whole error. These are single steps on an ideal face, and not rates of growth.", "celsius": [250, 400, 550], "pressures_Pa": {"precursor": 10, "inhibitor": 100, "co-reactant": 100}}, "surfaces": {"TiN(100)": {"is": "bare TiN(100)", "work_function_eV": {"r²SCAN+rVV10": 2.79}}, "SiO₂": {"is": "amorphous SiO₂ with 4.1 OH per nm²", "note": "This is one patch of 1.5 nm² of one glass, whose sites differ from each other and from other patches'. It has strained small rings, and hollows about 5 Å deep.", "slab's_band_edges_from_the_vacuum_eV": {"r²SCAN+rVV10": {"highest_filled": -8.15, "lowest_empty": -1.93}, "HSE06-D3(BJ)": {"highest_filled": -9.09, "lowest_empty": -1.75}}}}, "precursor_on_the_clean_surfaces": {"TiN(100)": {"cell": "1.16 nm², 104 atoms before the gas, 3×3 k-points and 540 eV", "doubts": ["Some of these results are doubtful; see the notes after them."], "whole_molecule": {"held_by": "1 bond between its O and the face's Ti, 3 bonds between its Cl and the face's Ti and 1 bond between its Mo and the face's N", "shortest_distances_Å": {"its O to the face's Ti": 1.75, "its Cl to the face's Ti": 2.41, "its Mo to the face's N": 2.2}, "its_most_stretched_bond": "Mo–O, by 22%", "bader_charge_of_the_bound_molecule_e": -1.71, "binding_energy_eV": {"r²SCAN+rVV10": -6.12, "rev-vdW-DF2": -5.04, "optB88-vdW": -5.32, "spread": "1.08 eV (18%)"}, "vibrations": "calculated", "desorption": {"log10_prefactor_per_second_at_400_C": 18.3, "log10_rate_constant_per_second": {"r²SCAN+rVV10": [-39.4, -26.5, -18.4], "rev-vdW-DF2": [-29.1, -18.5, -11.8], "optB88-vdW": [-31.7, -20.5, -13.5], "spread": [10.3, 8.0, 6.6]}}}, "fastest_reaction_by_r²SCAN+rVV10_at_400_C": {"equation": "MoOCl₄ → MoOCl₃* + Cl*", "doubts": ["Some of these results are doubtful; see the notes after them."], "sort": "scission of its Mo–Cl bond", "lengths_at_its_top_Å": {"Mo–Cl, parting": 3.35}, "bader_charge_of_the_gas's_atoms_at_its_end_e": -2.06, "barrier_eV": {"r²SCAN+rVV10": 0.66, "rev-vdW-DF2": 0.57, "optB88-vdW": 0.55, "spread": "0.11 eV (17%)"}, "top_eV": {"r²SCAN+rVV10": -5.46, "rev-vdW-DF2": -4.47, "optB88-vdW": -4.76, "spread": "0.99 eV (18%)"}, "reaction_energy_eV": {"r²SCAN+rVV10": -6.42, "rev-vdW-DF2": -5.38, "optB88-vdW": -5.67, "spread": "1.04 eV (16%)"}, "vibrations": "calculated", "log10_prefactor_per_second_at_400_C": 12.6, "notes_on_the_results": {"doubts": ["By r²SCAN+rVV10 at 400 °C its product mostly falls back, so its rate rests on the assumed further step, and would be higher if that is quicker."]}}, "log10_rate_of_the_fastest_reaction_per_site_per_second": {"r²SCAN+rVV10": [2.8, 2.1, 1.7], "rev-vdW-DF2": [3.1, 2.4, 2.0], "optB88-vdW": [3.2, 2.5, 2.1], "spread": [0.4, 0.4, 0.4]}, "notes_on_the_results": {"doubts": ["The bound molecule has a bond far longer than in the gas (Mo–O, by 22%), so it's only loosely called whole."]}}, "SiO₂": {"cell": "1.45 nm², 101 atoms before the gas, 1×1 k-points and 540 eV", "whole_molecule": {"held_by": "1 bond between its Mo and the face's O and 1 hydrogen bond between its Cl and the face's H", "shortest_distances_Å": {"its Mo to the face's O": 2.42, "its Cl to the face's H": 2.36}, "its_most_stretched_bond": "Mo–Cl, by 4%", "bader_charge_of_the_bound_molecule_e": -0.02, "binding_energy_eV": {"r²SCAN+rVV10": -0.96, "rev-vdW-DF2": -0.78, "optB88-vdW": -0.95, "HSE06-D3(BJ)": -0.97, "ωB97M-V": -0.99, "spread": "0.21 eV (22%)"}, "vibrations": "calculated", "desorption": {"log10_prefactor_per_second_at_400_C": 17.2, "log10_rate_constant_per_second": {"r²SCAN+rVV10": [9.2, 11.0, 12.1], "rev-vdW-DF2": [10.9, 12.3, 13.2], "optB88-vdW": [9.3, 11.0, 12.1], "HSE06-D3(BJ)": [9.0, 10.9, 12.0], "ωB97M-V": [8.9, 10.7, 11.9], "spread": [2.0, 1.6, 1.3]}}}, "fastest_reaction_by_r²SCAN+rVV10_at_400_C": {"equation": "O–H* + MoOCl₄ → O–MoOCl₃* + HCl", "doubts": ["Some of these results are doubtful; see the notes after them."], "sort": "exchange of its Cl with the face's O–H", "lengths_at_its_top_Å": {"O–Mo, forming": 3.18}, "barrier_eV": {"r²SCAN+rVV10": 0.66, "rev-vdW-DF2": 0.58, "optB88-vdW": 0.61, "HSE06-D3(BJ)": 0.63, "ωB97M-V": 0.68, "spread": "0.10 eV (15%)"}, "top_eV": {"r²SCAN+rVV10": -0.3, "rev-vdW-DF2": -0.2, "optB88-vdW": -0.33, "HSE06-D3(BJ)": -0.34, "ωB97M-V": -0.31, "spread": "0.14 eV (47%)"}, "reaction_energy_with_the_by_product_in_the_gas_eV": {"r²SCAN+rVV10": 0.03, "rev-vdW-DF2": 0.08, "optB88-vdW": -0.03, "HSE06-D3(BJ)": -0.04, "ωB97M-V": -0.06, "spread": "0.14 eV"}, "the_same_with_the_product_settled_to_a_lower_form_which_the_rates_do_not_use_eV": {"r²SCAN+rVV10": -0.5, "rev-vdW-DF2": -0.35, "optB88-vdW": -0.5, "HSE06-D3(BJ)": -0.54, "ωB97M-V": -0.63, "spread": "0.28 eV (56%)"}, "desorption_barrier_of_the_by_product_eV": {"r²SCAN+rVV10": 0.5, "rev-vdW-DF2": 0.4, "optB88-vdW": 0.44, "HSE06-D3(BJ)": 0.42, "ωB97M-V": 0.36, "spread": "0.14 eV (28%)"}, "vibrations": "calculated", "log10_prefactor_per_second_at_400_C": 13.0, "notes_on_the_results": {"doubts": ["Its top is that of an earlier step, on the one way that DFT traced back from its path's start, and another way might be lower."]}}, "log10_rate_of_the_fastest_reaction_per_site_per_second": {"r²SCAN+rVV10": [1.4, 1.0, 0.8], "rev-vdW-DF2": [0.5, 0.3, 0.2], "optB88-vdW": [1.8, 1.3, 1.0], "HSE06-D3(BJ)": [1.9, 1.4, 1.1], "ωB97M-V": [1.6, 1.1, 0.9], "spread": [1.4, 1.1, 0.9]}, "other_reactions": [{"equation": "O–H* + MoOCl₄ → O–MoCl₄(OH)*", "doubts": ["Some of these results are doubtful; see the notes after them."], "r²SCAN+rVV10": {"top_eV": -0.11, "reaction_energy_eV": -0.13}, "notes_on_the_results": {"doubts": ["At 400 °C its product mostly falls back.", "Its product is only a shoulder just past the saddle, and no settled form of it was found."]}}]}}, "inhibitor_on_the_clean_surfaces": {"TiN(100)": {"cell": "1.16 nm², 104 atoms before the gas, 3×3 k-points and 540 eV", "whole_molecule": {"held_by": "1 bond between its O and the face's Ti and 1 bond between its C and the face's Ti", "shortest_distances_Å": {"its O to the face's Ti": 1.83, "its C to the face's Ti": 2.26}, "its_most_stretched_bond": "C–O, by 19%", "bader_charge_of_the_bound_molecule_e": -1.01, "binding_energy_eV": {"r²SCAN+rVV10": -1.59, "rev-vdW-DF2": -1.19, "optB88-vdW": -1.39, "spread": "0.40 eV (25%)"}, "vibrations": "calculated", "desorption": {"log10_prefactor_per_second_at_400_C": 18.3, "log10_rate_constant_per_second": {"r²SCAN+rVV10": [3.9, 7.1, 9.2], "rev-vdW-DF2": [7.7, 10.1, 11.6], "optB88-vdW": [5.8, 8.6, 10.4], "spread": [3.8, 3.0, 2.4]}}}, "fastest_reaction_by_r²SCAN+rVV10_at_400_C": {"equation": "butanal → C₄H₇O* + H*, by C–H scission, on the face's metal atoms", "doubts": ["Some of these results are doubtful; see the notes after them."], "sort": "scission of one of its C–H bonds on the face's metal atoms", "lengths_at_its_top_Å": {"C–H, parting": 1.64}, "bader_charge_of_the_gas's_atoms_at_its_end_e": -1.18, "barrier_eV": {"r²SCAN+rVV10": 1.14, "rev-vdW-DF2": 1.04, "optB88-vdW": 1.06, "spread": "0.10 eV (9%)"}, "top_eV": {"r²SCAN+rVV10": -0.45, "rev-vdW-DF2": -0.15, "optB88-vdW": -0.33, "spread": "0.30 eV (67%)"}, "vibrations": "calculated", "log10_prefactor_per_second_at_400_C": 13.6, "notes_on_the_results": {"doubts": ["By r²SCAN+rVV10 at 400 °C its H could return within a second, so its rate holds only if that H is carried off."]}}, "other_reactions": [{"equation": "butanal → C₄H₈O*, with new covalent bonds", "r²SCAN+rVV10": {"top_eV": -0.79}, "notes_on_the_results": {"doubts": ["At 400 °C its product mostly falls back."]}}, {"equation": "butanal → C₄H₇O* + H*, by C–H scission, with the H going to the face's N", "r²SCAN+rVV10": {"top_eV": -0.3}, "notes_on_the_results": {"doubts": ["At 400 °C its product mostly falls back."]}}]}, "SiO₂": {"cell": "1.45 nm², 101 atoms before the gas, 1×1 k-points and 540 eV", "whole_molecule": {"held_by": "2 hydrogen bonds between its O and the face's H", "shortest_distances_Å": {"its O to the face's H": 1.8}, "bader_charge_of_the_bound_molecule_e": 0.05, "binding_energy_eV": {"r²SCAN+rVV10": -1.19, "rev-vdW-DF2": -1.14, "optB88-vdW": -1.36, "HSE06-D3(BJ)": -1.23, "ωB97M-V": -1.19, "spread": "0.22 eV (18%)"}, "vibrations": "calculated", "desorption": {"log10_prefactor_per_second_at_400_C": 17.8, "log10_rate_constant_per_second": {"r²SCAN+rVV10": [7.6, 9.9, 11.3], "rev-vdW-DF2": [8.1, 10.2, 11.6], "optB88-vdW": [5.9, 8.6, 10.2], "HSE06-D3(BJ)": [7.2, 9.5, 11.0], "ωB97M-V": [7.6, 9.9, 11.3], "spread": [2.2, 1.6, 1.4]}}}, "fastest_reaction_by_r²SCAN+rVV10_at_400_C": {"equation": "butanal → C₄H₈O*, with new covalent bonds", "sort": "a reaction in which the face's O–Si bond parts", "lengths_at_its_top_Å": {"O–Si, parting": 1.91, "C–O, forming": 1.87, "O–Si, forming": 1.84}, "bader_charge_of_the_gas's_atoms_at_its_end_e": -0.22, "barrier_eV": {"r²SCAN+rVV10": 1.85, "rev-vdW-DF2": 1.86, "optB88-vdW": 1.96, "HSE06-D3(BJ)": 2.03, "ωB97M-V": 1.96, "spread": "0.18 eV (10%)"}, "top_eV": {"r²SCAN+rVV10": 0.66, "rev-vdW-DF2": 0.72, "optB88-vdW": 0.6, "HSE06-D3(BJ)": 0.79, "ωB97M-V": 0.77, "spread": "0.19 eV (29%)"}, "vibrations": "calculated and estimated", "log10_prefactor_per_second_at_400_C": 12.0}, "other_reactions": [{"equation": "O–H* + butanal → O–(butanal·H)*", "r²SCAN+rVV10": {"top_eV": 0.0}, "notes_on_the_results": {"doubts": ["At 400 °C its product mostly falls back."]}}]}}, "inhibitor_layers": {"TiN(100)": {"form": "a layer of C₄H₇O from butanal, held by O–Ti bonds (butanal → C₄H₇O* + ½ H₂)", "molecules_in_the_cell": 10, "molecules_per_nm2": 5.6, "height_Å": 6.5, "bonds_to_the_face": {"O–Ti": {"for_each_molecule": 1.0, "mean_Å": 1.87}, "C–Ti": {"for_each_molecule": 0.2, "mean_Å": 2.59}}, "share_of_the_face_hidden_from_above": 0.99, "widest_opening_from_above_Å": 0.6, "widest_opening_with_one_missing_Å": 0.5, "energy_of_adding_the_first_eV": {"r²SCAN+rVV10": -1.5, "rev-vdW-DF2": -1.24, "optB88-vdW": -1.39, "spread": "0.26 eV (17%)"}, "loss_by_H₂": {"equation": "C₄H₇O* + H₂ → butanal + H*", "doubts": ["Some of these results are doubtful; see the notes after them."], "top_eV": {"r²SCAN+rVV10": 0.73, "rev-vdW-DF2": 0.76, "optB88-vdW": 0.76, "spread": "0.03 eV (4%)"}, "reaction_energy_with_the_by_product_in_the_gas_eV": {"r²SCAN+rVV10": 1.76, "rev-vdW-DF2": 1.54, "optB88-vdW": 1.75, "spread": "0.22 eV (12%)"}, "vibrations": "calculated", "log10_rate_per_molecule_per_second": {"r²SCAN+rVV10": [-7.4, -3.7, -1.5], "rev-vdW-DF2": [-5.3, -2.4, -1.1], "optB88-vdW": [-7.3, -3.6, -1.5], "spread": [2.1, 1.3, 0.4]}, "notes_on_the_results": {"doubts": ["The layer is crowded, in that its weakest molecule gains 0.4 eV less than a lone one in r²SCAN+rVV10. Any one molecule's loss can relieve that, so a fast loss may only thin the layer."]}}}, "SiO₂": {"no_layer": "No layer was built, since by r²SCAN+rVV10 the whole molecule leaves within a second even at 100 °C, and no reaction that was found would leave a lasting product within an hour at 1 kPa and up to 400 °C."}}, "precursor_on_a_full_layer": {"TiN(100)": {"cell": "1.78 nm², with 280 atoms in the slab and its layer, 2×2 k-points and a cutoff of 540 eV", "doubts": ["Some of these results are doubtful; see the notes after them."], "not_searched": ["The products of scission of its Mo–Cl bond didn't keep their bonds as DFT relaxed them."], "whole_molecule": {"held_by": "the charge that it has traded with the surface, with no bond or hydrogen bond, going by distances", "shortest_distances_Å": {"its Cl to an inhibitor's H": 2.7}, "height_of_its_Mo_above_the_undisturbed_layer's_highest_heavy_atom_Å": 0.4, "bader_charge_of_the_bound_molecule_e": -0.8, "binding_energy_eV": {"r²SCAN+rVV10": -1.7, "rev-vdW-DF2": -1.38, "optB88-vdW": -1.71, "spread": "0.33 eV (19%)"}, "vibrations": "estimated", "desorption": {"log10_prefactor_per_second_at_400_C": 16.6, "log10_rate_constant_per_second": {"r²SCAN+rVV10": [1.5, 4.9, 7.0], "rev-vdW-DF2": [4.7, 7.4, 9.0], "optB88-vdW": [1.4, 4.8, 7.0], "spread": [3.3, 2.6, 2.0]}}}, "fastest_reaction_by_r²SCAN+rVV10_at_400_C": {"equation": "[C₄H₇O]* + MoOCl₄ → Cl* + [C₄H₇O]MoOCl₃*, where the inhibitor's group is in square brackets", "doubts": ["Some of these results are doubtful; see the notes after them."], "sort": "an attack at the O that anchors the inhibitor, with a ligand going to the face's Ti", "reaction_energy_eV": {"r²SCAN+rVV10": -1.27, "rev-vdW-DF2": -0.33, "optB88-vdW": -0.83, "spread": "0.94 eV (74%)"}, "vibrations": "estimated", "notes_on_the_results": {"doubts": ["Its energy rises all the way to its products, with no transition state. By r²SCAN+rVV10 at 400 °C its product mostly falls back, so its rate rests on the assumed further step, and would be higher if that is quicker."]}}, "log10_rate_of_the_fastest_reaction_per_site_per_second": {"r²SCAN+rVV10": [-5.9, -6.0, -7.6], "rev-vdW-DF2": [-12.4, -12.9, -13.3], "optB88-vdW": [-10.2, -9.3, -10.3], "spread": [6.5, 6.9, 5.7]}, "notes_on_the_results": {"doubts": ["The bound precursor is partly or wholly an ion, with no bond to the face or the layer. Such ions repel, so this binding holds only for about one to a cell, and doesn't show that they would fill the sites. No hybrid checked that transfer of charge, which semilocal functionals tend to overstate."]}}}, "precursor_on_a_layer_with_one_molecule_missing": {"TiN(100)": {"cell": "1.78 nm², with 268 atoms in the slab and its layer, 2×2 k-points and a cutoff of 540 eV", "doubts": ["Some of these results are doubtful; see the notes after them."], "not_searched": ["No further reaction was searched, since in the learned potential the precursor reacts freely with the face itself."], "whole_molecule": {"held_by": "the charge that it has traded with the surface, with no bond or hydrogen bond, going by distances", "shortest_distances_Å": {"its Mo to an inhibitor's H": 2.9}, "height_of_its_Mo_above_the_undisturbed_layer's_highest_heavy_atom_Å": 0.1, "bader_charge_of_the_bound_molecule_e": -0.83, "binding_energy_eV": {"r²SCAN+rVV10": -1.81, "rev-vdW-DF2": -1.32, "optB88-vdW": -1.67, "spread": "0.49 eV (27%)"}, "vibrations": "estimated", "desorption": {"log10_prefactor_per_second_at_400_C": 16.6, "log10_rate_constant_per_second": {"r²SCAN+rVV10": [0.5, 4.1, 6.4], "rev-vdW-DF2": [5.2, 7.8, 9.4], "optB88-vdW": [1.9, 5.2, 7.2], "spread": [4.7, 3.7, 3.0]}}}, "fastest_reaction_by_r²SCAN+rVV10_at_400_C": {"equation": "MoOCl₄ → MoOCl₃* + Cl*", "doubts": ["Some of these results are doubtful; see the notes after them."], "sort": "scission of its Mo–Cl bond", "reaction_energy_eV": {"r²SCAN+rVV10": -3.08, "rev-vdW-DF2": -2.4, "optB88-vdW": -2.8, "spread": "0.68 eV (22%)"}, "vibrations": "from the clean face and estimated", "notes_on_the_results": {"doubts": ["A constrained structure stands in for its transition state, so its rate is rough.", "No top was located before its product, and none is given. A constrained structure beyond that product stands in for one in its rates, which would be about the same without it.", "Other bonds changed too, or an inhibitor was pushed up, and the energies include that."]}}, "log10_rate_of_the_fastest_reaction_per_site_per_second": {"r²SCAN+rVV10": [4.2, 4.1, 3.6], "rev-vdW-DF2": [4.2, 2.7, -0.4], "optB88-vdW": [4.2, 4.1, 2.0], "spread": [0.0, 1.4, 4.0]}, "notes_on_the_results": {"doubts": ["The bound precursor is partly or wholly an ion, with no bond to the face or the layer. Such ions repel, so this binding holds only for about one to a cell, and doesn't show that they would fill the sites. No hybrid checked that transfer of charge, which semilocal functionals tend to overstate."]}}}, "comparison": {"about": "These are calculated steps on ideal slabs, and no forecast of whether or where a film grows, even where the methods agree. A rule that we built on such steps called 22 of 50 published cases of selective deposition rightly (44%), where always saying “no selectivity” gets 25. What follows comes from the same states as the rates above. The precursor's uptake is how often an empty site gains it for at least a second. Where the bound molecule stays that long, every collision is assumed to count, less any that a calculated saddle before that state turns back. Otherwise it's the collisions times the chance of its likeliest reaction that leaves its central atom there. It has a range where a product can fall back or carry that atom off, or where the whole molecule, if it ignored its neighbours, would fill most sites but leaves within a second, as the further step that uses that state up takes a second or no time. Where r²SCAN+rVV10 has a by-product leave within that second, its calculated exit is the further step, and gives no range. By our own criterion the inhibitor stays where a lone molecule takes the layer's form within 100 s at 100 Pa, and then can't return to the gas within a second. A form that loses an H to a metal, or an acidic one to a bare metallic nitride's N or a metal's adsorbed O (whose hop to the metal is assumed), stays instead unless it's over 0.2 eV uphill in free energy, with that H adsorbed or gone as H₂ at 0.1 Pa, and always where we lack the H's energy. The layer is then taken to be complete, unless heat removes one of its molecules, or takes one over the top of a scission on a metal (other than a β hydrogen's), within a second, which may only thin it, and the precursor then has no rate. Nor has it where a form that wouldn't last crosses such a top, or loses one of two fragments other than H, sooner than it returns to the gas. Otherwise, where no form stays the surface is taken to be clean, though a few molecules may still break there, and where only another form does, whose layer wasn't calculated, the precursor has no rate. A layer is full by our own cut-off on what a further molecule gains, and a missing molecule's site is as it was before the inhibitor came. Further bonds, cross-links and reactions of a molecule's leftover ligands are left out, and only a few sorts of loss were searched. A form that has given off a by-product is assumed not to return, though on a hydroxylated oxide it might, by taking a neighbouring OH's proton.", "the_inhibitor's_fate": {"TiN(100)": {"note": "These leave out its decomposition, which has no calculated rate.", "r²SCAN+rVV10": ["stays unless it decomposes", "stays unless it decomposes", "stays unless it decomposes"], "rev-vdW-DF2": ["stays unless it decomposes", "stays unless it decomposes", "stays but may not fill its layer"], "optB88-vdW": ["stays unless it decomposes", "stays unless it decomposes", "stays unless it decomposes"]}, "SiO₂": {"r²SCAN+rVV10": ["reacts too slowly to stay", "reacts too slowly to stay", "reacts too slowly to stay"], "rev-vdW-DF2": ["reacts too slowly to stay", "reacts too slowly to stay", "doesn't stay"], "optB88-vdW": ["reacts too slowly to stay", "reacts too slowly to stay", "doesn't stay"], "HSE06-D3(BJ)": ["reacts too slowly to stay", "reacts too slowly to stay", "reacts too slowly to stay"], "ωB97M-V": ["reacts too slowly to stay", "reacts too slowly to stay", "reacts too slowly to stay"]}}, "log10_of_the_precursor's_uptake_on_TiN(100)_over_that_on_SiO₂": {"without the inhibitor": {"r²SCAN+rVV10": [2.7, 3.1, 3.3], "rev-vdW-DF2": [3.6, 3.8, 3.8], "optB88-vdW": [2.4, 2.8, 3.0], "spread": [1.2, 1.0, 0.8]}}, "at_400_C": {"the inhibitor": "By r²SCAN+rVV10, on TiN(100) the inhibitor stays unless it decomposes, and on SiO₂ it reacts too slowly to stay. On TiN(100) the layer's form lasts only if the H that it loses is carried off. On TiN(100) no rate is given for the layer's loss by heat.", "without the inhibitor": "By r²SCAN+rVV10, on TiN(100) the precursor binds by 6.1 eV and stays, and is assumed to be taken up at every collision, which is an upper limit, as any barrier on its way in is left out. On TiN(100) its bound state already has a bond far longer than in the gas, and so is partly reacted. On SiO₂ the precursor is taken up by reacting (O–H* + MoOCl₄ → O–MoOCl₃* + HCl), at about 10^1 s⁻¹. On SiO₂ that reaction may have an easier way than the one that is given, so the rate may be too low. Its calculated uptake is at least tenfold faster on TiN(100) by all 3 methods. It's over 1 s⁻¹ on both by all 3 methods."}}}